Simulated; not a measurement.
{"material": "amorphous ScYO₃ on GaN", "family": "amorphous insulators on GaN and silicon carbide", "design": {"channel": "GaN", "host": "Y", "guest": "Sc", "share": 0.5, "nitrogen": 0}, "what": "band alignment of amorphous ScYO₃ on GaN(0001)", "method": "The line-up is the mean of 10 stacks in r²SCAN, and the insulator's edges are the median of 6 vibrating cells in dielectric-dependent PBE0. All were quenched with the learned potential PET-MAD. The channel's edges are HSE06's, with spin–orbit coupling. The code is our DFT code, but for the channel's lattice and spin–orbit shift and the permittivity, which are VASP's. The interfaces are abrupt, with no interlayer. A stack has a gap if r²SCAN gives it over 0.3 eV at its one k-point. The others are averaged in, and the barriers are unsound if they are the majority. The optical permittivity is from r²SCAN in VASP.", "check_against_measurements": {"summary": "Barriers for holes were compared with 18 photoemission values from three groups, mostly of simple oxides on GaN. A change of insulator within one group's values was 0.63 eV off, against 1.03 eV for predicting no change, but among the metal oxides alone it was hardly better than predicting no change. Barriers for electrons failed the same check (1.6 eV off, no better than no change), and oxynitrides, the interface's own dipole and the other properties are unchecked.", "properties": {"barrier for holes": {"bar": "missed, with an error in a change of 0.63 eV, where 0.5 was allowed and predicting no change gives 1.03", "least_change_taken_as_resolved": "0.65 eV"}}, "failed": {"barrier for electrons": "an error in a change of 1.63 eV, against a bar of 0.50 and 1.60 for predicting no change"}}, "known_limit": "Against 12 measured cases on GaN and SiC, ten of this method's conduction edges were within about 0.8 eV, as often high as low. MgO's was about 3 eV too low, and that of an oxide of Al and Ti 1.5 eV too high. So a change in the barrier for electrons between insulators was no better than predicting none.", "caveats": ["By our own rule, a cell is partly crystallised if its cations' strongest Bragg peak is over half a perfect crystal's. Glassy ones have 0.15 to 0.4 of it, and some lie between.", "The hybrid's gaps of these glasses can miss those of real films by about 2 eV either way. Silica's is 9.9 eV against a measured 8.9 (Afanas'ev and Stesmans, 2000), and MgO's barriers on GaN are 2.3 eV for holes and 0.1 for electrons, against a measured 1.2 and 2.8 (Supardan and colleagues, 2019)."], "percent_of_stacks_with_a_gap": 100.0, "channel_gap_ev": 3.154, "values": {"electron_barrier_ev": 1.488, "hole_barrier_ev": 1.239, "insulator_gap_ev": 5.881, "density_g_cm3": 4.396, "optical_permittivity": 3.976}, "standard_errors_of_sampling": {"electron_barrier_ev": 0.13, "hole_barrier_ev": 0.078, "insulator_gap_ev": 0.114, "density_g_cm3": 0.033, "optical_permittivity": 0.021}, "partly_crystallised_but_counted_with_the_rest": {"stacks": "2 of 10", "cells_of_the_glass": "2 of 6"}, "definitions": "The barrier for holes is the channel's valence edge less the insulator's, and that for electrons is the insulator's conduction edge less the channel's. By our own rule, the glass's valence edge passes over one filled level for every 20 anions, which in oxides usually puts it 0.2 to 0.7 eV under the highest, and with nitrogen can put it further. Its conduction edge passes over up to as many empty levels that are spread over fewer than ten atoms.", "run_times": ["r²SCAN and HSE06 on the channel's crystal in our DFT code (4 atoms): 11 s on 16 vCPUs (Intel Xeon).", "melt, quench and vibrations of the glass with PET-MAD, 6 runs (100 atoms): 1,968 to 2,043 s each on 4 vCPUs (AMD EPYC).", "r²SCAN relaxation of the glass in our DFT code, 6 runs (100 atoms): 74 to 296 s each on 16 vCPUs (AMD EPYC).", "levels of the glass in our DFT code, once with HSE06 and twice with dielectric-dependent PBE0, 6 runs (100 atoms): 212 to 437 s each on 16 vCPUs (AMD EPYC, Intel Xeon).", "melt and quench of the insulator on the channel with PET-MAD, 10 runs (282 atoms): 798 to 1,576 s each on 16 vCPUs (AMD EPYC, Intel Xeon).", "r²SCAN relaxation of the stack in our DFT code, 10 runs (372 atoms): 363 to 992 s each on 16 vCPUs (AMD EPYC, Intel Xeon)."]}